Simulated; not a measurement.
{"material": "amorphous Si₉₅Sr₅ oxynitride with 48% N", "nominal_atomic_percent": {"N": 29.34, "O": 31.79, "Si": 36.93, "Sr": 1.94}, "how_its_cells_were_made": "The learned potential PET-MAD-S 1.6 cooled 6 melts of about 102 atoms (starting temperature 3700 to 4200 K) at 81 to 92 K/ps, with its pressure corrected to DFT's, to 45% of their starting temperature, and then to 300 K in a few ps. VASP, in r²SCAN+rVV10 without spin, then relaxed each glass's atoms and volume at 0 K. Springs kept the hot anions from pairing. So fast a quench leaves more disorder than a real glass has, and the composition may really crystallise or unmix.", "cell": "Number 3 of 6. One cell's values scatter about the glass's.", "atoms_in_the_cell": {"N": 30, "O": 31, "Si": 37, "Sr": 2}, "structure": {"method": "A learned potential's quench, last relaxed in r²SCAN+rVV10 by our DFT code.", "cubic_cell_side_angstrom": 10.736, "positions_angstrom": {"N": [[0.01, 8.18, 7.04], [9.05, 10.17, 8.22], [1.69, 3.98, 8.67], [6.22, 7.37, 0.94], [8.75, 7.68, 1.71], [6.47, 1.53, 1.73], [0.02, 9.38, 1.25], [4.78, 7.62, 6.94], [0.01, 5.91, 0.79], [0.68, 10.2, 9.1], [2.33, 8.73, 5.58], [3.35, 6.31, 4.56], [4.78, 2.44, 3.89], [8.92, 5.36, 3.25], [8.6, 3.24, 1.42], [10.49, 1.99, 8.02], [7.53, 1.06, 8.97], [10.38, 5.53, 8.22], [2.31, 2.18, 2.64], [7.07, 7.35, 3.93], [6.68, 9.56, 2.88], [1.65, 6.65, 9.32], [1.39, 4.91, 3.07], [4.54, 8.75, 4.46], [7.03, 3.07, 7.28], [9.89, 7.93, 9.76], [6.4, 8.96, 8.82], [1.04, 5.61, 6.15], [0.54, 2.92, 1.19], [4.35, 7.42, 9.64]], "O": [[9.72, 1.26, 10.52], [7.52, 5.08, 5.6], [2.59, 3.73, 5.05], [9.72, 3.7, 9.81], [2.55, 1.06, 8.03], [10.73, 9.44, 4.33], [2.44, 9.01, 10.57], [4.23, 4.79, 9.36], [8.2, 9.73, 10.72], [2.15, 9.27, 2.89], [2.44, 4.6, 0.59], [4.12, 2.1, 6.26], [6.63, 3.27, 10.11], [3.08, 0.38, 4.49], [6.66, 9.44, 5.92], [1.79, 0.55, 0.54], [4.64, 10.39, 7.33], [6.09, 5.6, 7.89], [6.18, 3.95, 2.0], [5.14, 4.42, 5.77], [2.52, 6.97, 1.19], [0.61, 10.72, 6.46], [3.09, 2.47, 10.54], [5.62, 9.87, 0.38], [0.25, 7.28, 3.01], [10.26, 2.95, 3.65], [7.62, 2.85, 3.91], [4.29, 0.31, 2.21], [9.28, 6.77, 5.56], [4.97, 1.8, 8.68], [3.27, 5.82, 7.4]], "Si": [[10.29, 9.0, 8.46], [8.86, 3.65, 3.08], [9.34, 8.68, 0.51], [5.71, 8.22, 10.39], [6.22, 8.81, 4.39], [10.42, 6.49, 6.66], [3.74, 7.56, 5.54], [0.01, 6.43, 9.82], [7.62, 10.06, 9.21], [8.11, 6.17, 4.59], [6.53, 2.41, 8.71], [2.8, 7.41, 10.36], [3.61, 1.33, 3.3], [5.63, 9.03, 7.24], [1.63, 5.65, 1.51], [0.74, 9.18, 5.82], [1.11, 9.93, 0.04], [4.14, 3.33, 5.24], [0.01, 3.72, 8.56], [0.96, 3.26, 2.86], [4.09, 1.15, 7.46], [0.57, 8.87, 2.87], [9.83, 2.77, 0.41], [7.11, 7.88, 2.23], [6.97, 3.01, 0.9], [9.29, 1.04, 8.96], [5.88, 10.64, 1.83], [3.06, 9.5, 4.24], [1.98, 2.09, 0.97], [9.81, 6.44, 2.18], [2.95, 4.02, 9.9], [2.09, 5.32, 4.71], [6.47, 4.55, 6.71], [4.61, 6.26, 8.26], [6.18, 2.69, 3.04], [0.98, 0.68, 7.88], [1.75, 5.56, 7.85]], "Sr": [[3.87, 0.17, 10.12], [8.18, 1.2, 6.01]]}}, "density": {"method": "The volume that VASP's r²SCAN+rVV10 gave after the learned potential's quench.", "known_error": "It was 4% from the measured density (root mean square) in 45 oxide glasses and dense films.", "g_per_cm3": 2.86}, "thermal_conductivity": {"method": "Calculated by the harmonic theory of Allen and Feldman, in r²SCAN+rVV10 without spin, by our plane-wave PAW DFT code. That relaxed the cell's atoms again at its volume, to 0.003 eV/Å, and found its force constants by perturbation theory, at 500 eV and Γ. They were interpolated to 4×4×4 wavevectors, with the long-ranged forces of the Born charges. A mode's diffusivity sums its couplings to the others by the heat flux, and we gave that sum's delta function a Gaussian's standard deviation of 1.7 meV, which is four spacings of the lower half of the modes. The modes have Bose–Einstein statistics, and the structure is frozen at every temperature. Anharmonicity, the long free paths of sound waves, any electrons' heat and a film's interfaces are left out.", "known_error": "It usually reads low, and it failed its check on films. For about 55 bulk oxide glasses at room temperature, it gave a median 0.8 of the measured value, and 0.65 to 1.1 for eight in ten. About a quarter of those were measured as diffusivities, which we multiplied by our own heat capacities. For 19 oxide and nitride films the median was 0.8 too, but that range was 0.5 to 1.6, and it predicted the changes between one laboratory's films no better than assuming none. In–Zn and In–Ga–Zn oxides read 0.45 to 0.75, and no oxide of Hf or Zr could be checked. Other temperatures are nearly unchecked, and the cold values can be much lower still, as Si₃N₄'s was at 100 K.", "at_300_k_w_per_m_k": 1.04, "along_x_y_and_z_at_300_k_w_per_m_k": [0.993, 1.02, 1.1], "by_temperature_w_per_m_k": {"100 K": 0.398, "150 K": 0.625, "200 K": 0.801, "250 K": 0.936, "300 K": 1.04, "400 K": 1.18, "500 K": 1.27, "600 K": 1.32}}, "dielectric_response": {"method": "Perturbation theory in r²SCAN+rVV10 by our DFT code, on a shifted 2×2×2 mesh, with the ions' part from the harmonic modes at Γ. One soft mode can dominate that part in a cell.", "known_error": "These weren't themselves checked against measurements. In 356 oxide cells both constants were a median 2% above those of a method in VASP, whose static constant erred by about 25% against measured oxides. That one was 1.6 to 1.8 times too high for five of nine films with much La or Zr, and only 0.4 to 0.6 of the four highest measured constants, those of Nb₂O₅, SrTa₂O₆, LaLuO₃ and a bismuth borate.", "electronic_dielectric_constant": 3.13, "static_dielectric_constant": 7.64, "mean_born_charges_e": {"N": -2.2, "O": -1.88, "Si": 3.22, "Sr": 2.56}}, "run_times": ["r²SCAN+rVV10 relaxation, perturbation theory with a field and Allen–Feldman sums in our DFT code (100 atoms): 395 s on 16 vCPUs (AMD EPYC)."]}